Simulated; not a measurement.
{"formula": "NaZnAs", "space_group": "P4/nmm", "property": "relaxed structure and formation energy", "method": {"name": "r²SCAN", "program": "dft", "known_error": "On compounds other than oxides and halides in our tests, it missed measured formation enthalpies by 0.06 eV per atom and volumes by 1.6% on average. Its competing phases and elements may have used any of our builds. Put on one zero, their energies agreed within 0.13 meV per atom in nine of ten, but about one magnetic run in fifty ended in another state."}, "notes": ["A learned potential took the relaxation's first steps, and DFT finished it. No distortion of lower symmetry was looked for, except any that an order of spins or orbitals brings, so the crystal may be unstable against one.", "The hull is built from a list of measured and predicted phases of these elements, in the same method. Most of those were relaxed by a learned potential and then loosely by DFT, which in a few left the potential's cell as it was.", "The formation energy is relative to bcc Na, hcp Zn and black As (not its usual form)."], "values": {"formation_energy_eV_per_atom": -0.541, "energy_above_hull_meV_per_atom": 0, "cohesive_energy_eV_per_atom": 2.35, "band_gap_eV": 0.94, "gap_is_direct": true, "least_direct_gap_eV": 0.94, "density_g_per_cm3": 4.48, "volume_Å3_per_atom": 20.16, "magnetic_order": "none", "dimensions_of_bonding": 3, "is_polar": false, "nearest_neighbours_Å": {"Zn–As": 2.58, "Na–As": 3.04}, "neighbours": {"Na": "5 As (1 at 3.04 and 4 at 3.08 Å) and 4 Zn at 3.23 Å", "Zn": "4 As at 2.58 Å, 4 Zn at 2.93 Å and 4 Na at 3.23 Å [ZnAs₄ tetrahedron]", "As": "4 Zn at 2.58 Å and 5 Na (1 at 3.04 and 4 at 3.08 Å)"}, "shortest_distances_of_other_pairs_Å": {"Na–Na": 3.6}, "lowest_mixture_of_other_formulas": [{"formula": "NaZn4As3", "space_group": "R-3m", "share_of_atoms": 0.533, "formation_energy_eV_per_atom": -0.357, "structure_is_from": "the Materials Project"}, {"formula": "Na4ZnAs2", "space_group": "R-3m", "share_of_atoms": 0.467, "formation_energy_eV_per_atom": -0.55, "structure_is_by_analogy": true}], "energy_above_that_mixture_meV_per_atom": -94}, "structure": {"origin_choice": 2, "cell": {"a": 4.141, "c": 7.053}, "sites": [["Na", "2c", 0.25, 0.25, 0.3512], ["Zn", "2a", 0.75, 0.25, 0], ["As", "2c", 0.25, 0.25, 0.7829]], "relaxed_in": "r²SCAN", "before_relaxation": {"source": "a calculated one from the Materials Project", "space_group": "P4/nmm", "origin_choice": 2, "cell": {"a": 4.141, "c": 7.036}, "sites": [["Na", "2c", 0.25, 0.25, 0.3495], ["Zn", "2a", 0.75, 0.25, 0], ["As", "2c", 0.25, 0.25, 0.7818]]}}, "notes_on_the_results": {"notes": ["Through its 5 As, Na shares edges with 8 Na and 4 Zn, and corners with 4 Na (Na–As–Na 144°) and 12 Zn. Through its 4 As, Zn shares edges with 4 Na and 4 Zn, and corners with 12 Na and 4 Zn (Zn–As–Zn 107°).", "Another structure of this formula, one built by analogy with a form of NaBeAs, in space group P6_3/mmc, lies 1 meV per atom above the crystal, which counts as a tie, and its volume is about 7% larger.", "The relaxed crystal is itself among the listed phases, one from the Materials Project, and the Materials Project or the COD lists a sample in its space group.", "No moments survive from a start with parallel spins.", "The band gap is direct, at Γ.", "At its size, the gap in r²SCAN is typically 20 to 40% too narrow, by our tests, and can be under half the real one."]}, "run_times": {"relaxation_and_ground_state": ["r²SCAN single point, 3 runs (6 atoms): from 6 s (72 k-points, spin-polarised) to 10 s (512 k-points) on 4 vCPUs (AMD EPYC), summing to 24 s.", "r²SCAN relaxation (6 atoms, 150 k-points, 5 steps): 8 s on 4 vCPUs (AMD EPYC).", "r²SCAN single point with band energies, 6 runs (6 atoms, 192 k-points): from 6 s (bands at 5 k-points) to 12 s (bands at 123 k-points) on 4 vCPUs (AMD EPYC), summing to 46 s.", "Together these used 5.2 vCPU-minutes."]}}